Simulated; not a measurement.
{"formula": "Sr2ZrF8", "space_group": "C2/m", "property": "electric field gradients and quadrupole couplings", "method": {"name": "r²SCAN", "program": "our DFT code", "known_error": "In our tests on 74 crystals, 83 quadrupole couplings of various elements lay typically 10% from the measured ones, and within 25% four times in five, though small ones can be far off."}, "notes": ["The gradients are for atoms at rest. Vzz is the tensor's principal value of largest size. A coupling is the size of eQVzz/h, for the isotope's tabulated quadrupole moment Q (Stone, IAEA, INDC(NDS)-0833, 2021). A site's number counts its element's sites in the structure's order.", "The remaining notes are on the crystal's structure and ground state.", "The gap of a halide in r²SCAN is typically 25 to 35% too narrow, by our tests."], "caution": "Some of these results are doubtful; see the notes after them.", "values": {"sites": {"Sr": {"Vzz_1e21_V_per_m2": 6.8, "asymmetry": 0.85, "Vzz_axis": "at 64° to its shortest bond (to F)", "isotope": "87Sr", "quadrupole_coupling_size_MHz": 50.2, "highest_NQR_line_MHz": 7.85}, "Zr": {"Vzz_1e21_V_per_m2": 13.0, "asymmetry": 0.69, "isotope": "91Zr", "quadrupole_coupling_size_MHz": 55.3, "highest_NQR_line_MHz": 15.4}, "F1": {"Vzz_1e21_V_per_m2": 4.31, "asymmetry": 0.53}, "F2": {"Vzz_1e21_V_per_m2": 4.58, "asymmetry": 0.31}, "F3": {"Vzz_1e21_V_per_m2": 1.61, "asymmetry": 0.39}, "F4": {"Vzz_1e21_V_per_m2": 5.92, "asymmetry": 0.41}}}, "structure": {"cell": {"a": 15.618, "b": 3.863, "c": 5.097, "beta": 106.52}, "sites": [["Sr", "4i", 0.3292, 0, 0.3217], ["Zr", "2a", 0, 0, 0], ["F", "4i", 0.0889, 0, 0.3816], ["F", "4i", 0.1209, 0, 0.9194], ["F", "4i", 0.2718, 0, 0.7425], ["F", "4i", 0.4844, 0, 0.2061]], "relaxed_in": "r²SCAN", "starting_structure": "a calculated one from the Alexandria database"}, "ground_state": {"method": "r²SCAN", "program": "our DFT code", "energy_above_hull_meV_per_atom": 66, "magnetic_order": "none"}, "repeats": [{"of": "a calculation of field gradients", "report": ["Electric field gradients at Sr, by VASP in r²SCAN, for the crystal at rest. Vzz is the tensor's principal value of largest size, in 10²¹ V/m², and η its asymmetry. C_Q is the size of eQVzz/h, for ⁸⁷Sr, which has spin 9/2 and Q = +305 mb. Every atom is held where it was in our DFT code's calculation of the field gradients.", "Sr: Vzz = +7.26 at 64° to its shortest bond (to F) and η = 0.86, so ⁸⁷Sr has C_Q = 53.5 MHz and its highest NQR line at 8.36 MHz.", "Vzz at other sites: Zr +13.1, F1 +4.37, F2 +4.64, F3 +1.64, F4 +6.01.", "In our tests in r²SCAN, gradients of over 10²¹ V/m² differed between the two codes by 2.5% in the median, and by 14% or more at one site in ten.", "The number of sites follows from the structure, which the repeat holds, so it isn't checked."]}], "notes_on_the_results": {"notes": ["Where the asymmetry is near 1, Vzz's sign and axis say little."]}, "run_times": {"this_property": ["Our DFT code, r²SCAN single point with electric field gradients (11 atoms, 240 k-points): 9 s on 4 vCPUs (AMD EPYC)."]}}